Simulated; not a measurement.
{"formula": "La2CuFeO6", "space_group": "R-3", "property": "infrared spectrum", "method": {"name": "r²SCAN+U (U = 2.5 eV on Fe), from the harmonic vibrations at Γ and the Born charges, with those charges from Berry phases, and with the electronic permittivity in HSE06", "program": "dft", "known_error": "In our tests of r²SCAN on 200 measured infrared and Raman lines of 41 crystals, half of the frequencies were within 1.6% and nine in ten within 7%, soft ones worst, but no intensity was compared with a measurement; none of those tests was on a magnet."}, "notes": ["In our tests HSE06's electronic permittivity was 5% below the measured one in MnO, and 7 to 25% below PBEsol+U's in four oxides.", "By symmetry, the optical modes are 4Ag + 4Eg, seen in Raman spectra alone; and 5Au + 5Eu, seen in infrared spectra alone.", "Only a few kinds of bond are examined in naming a mode's motion, so it may also stretch others.", "The lines are at their harmonic, transverse frequencies. Stability away from Γ wasn't calculated. Intensities are areas, averaged over directions and for a mole of the formula as it's written. A relative one has the largest as 100, and is null where symmetry forbids the line. Brackets give the direction of the field that is absorbed. Only the main shares of the kinetic energy are given.", "The remaining notes are on the crystal's structure and ground state.", "r²SCAN+U can choose the wrong magnetic order, or give one to a crystal that really has none."], "caution": "The crystal's structure or ground state is in some doubt; see the notes after the results.", "structure": {"cell": {"a": 5.543, "c": 13.299}, "sites": [["La", "6c", 0, 0, 0.2495], ["Cu", "3a", 0, 0, 0], ["Fe", "3b", 0, 0, 0.5], ["O", "18f", 0.0015, 0.4397, 0.2499]], "relaxed_in": "r²SCAN+U (U = 2.5 eV on Fe)", "starting_structure": "a calculated one, made by putting other elements into a structure from the Materials Project or the Crystallography Open Database and relaxing it with the learned potential PET-OMat"}, "values": {"infrared_active_lines": 10, "strongest_line_cm-1": 335, "its_intensity_km_per_mol": 4197, "total_intensity_km_per_mol": 10670, "highest_polar_longitudinal_frequency_cm-1": 637, "lines": [{"frequency_cm-1": 36, "symmetry": "Eg", "relative_intensity": null, "raman_active": true, "kinetic_energy": "O 83%, La 17%"}, {"frequency_cm-1": 114, "symmetry": "Ag", "relative_intensity": null, "raman_active": true, "kinetic_energy": "La 98%"}, {"frequency_cm-1": 119, "symmetry": "Au (∥ c)", "relative_intensity": 19, "raman_active": false, "kinetic_energy": "La 42%, O 38%"}, {"frequency_cm-1": 156, "symmetry": "Eu (⊥ c)", "relative_intensity": 27, "raman_active": false, "kinetic_energy": "La 38%, O 34%, Cu 17%"}, {"frequency_cm-1": 164, "symmetry": "Eg", "relative_intensity": null, "raman_active": true, "kinetic_energy": "La 83%, O 17%"}, {"frequency_cm-1": 241, "symmetry": "Eu (⊥ c)", "relative_intensity": 0, "raman_active": false, "kinetic_energy": "O 82%"}, {"frequency_cm-1": 270, "symmetry": "Ag", "relative_intensity": null, "raman_active": true, "kinetic_energy": "O 100%"}, {"frequency_cm-1": 296, "symmetry": "Au (∥ c)", "relative_intensity": 24, "raman_active": false, "kinetic_energy": "O 51%, Cu 32%, Fe 16%"}, {"frequency_cm-1": 307, "symmetry": "Eu (⊥ c)", "relative_intensity": 14, "raman_active": false, "kinetic_energy": "Fe 57%, Cu 36%"}, {"frequency_cm-1": 309, "symmetry": "Au (∥ c)", "relative_intensity": 2, "raman_active": false, "kinetic_energy": "Fe 61%, Cu 38%"}, {"frequency_cm-1": 335, "symmetry": "Eu (⊥ c)", "relative_intensity": 100, "raman_active": false, "kinetic_energy": "O 62%, Cu 24%"}, {"frequency_cm-1": 362, "symmetry": "Ag", "relative_intensity": null, "raman_active": true, "kinetic_energy": "O 98%"}, {"frequency_cm-1": 377, "symmetry": "Au (∥ c)", "relative_intensity": 2, "raman_active": false, "kinetic_energy": "O 99%"}, {"frequency_cm-1": 414, "symmetry": "Eg", "relative_intensity": null, "raman_active": true, "kinetic_energy": "O 100%"}, {"frequency_cm-1": 449, "symmetry": "Eg", "relative_intensity": null, "raman_active": true, "kinetic_energy": "O 100%", "motion": "stretches Cu–O and Fe–O"}, {"frequency_cm-1": 536, "symmetry": "Au (∥ c)", "relative_intensity": 28, "raman_active": false, "kinetic_energy": "O 93%", "motion": "stretches Cu–O and Fe–O"}, {"frequency_cm-1": 569, "symmetry": "Eu (⊥ c)", "relative_intensity": 38, "raman_active": false, "kinetic_energy": "O 95%", "motion": "stretches Cu–O and Fe–O"}, {"frequency_cm-1": 621, "symmetry": "Ag", "relative_intensity": null, "raman_active": true, "kinetic_energy": "O 100%", "motion": "stretches Cu–O and Fe–O"}]}, "ground_state": {"method": "r²SCAN+U", "program": "dft", "energy_above_hull_meV_per_atom": 0, "magnetic_order": "ferrimagnetic"}, "notes_on_the_results": {"notes": ["The Born charges, as means over directions and each element's atoms, are 4.31 for La, 2.62 for Cu, 4.77 for Fe and −2.67 for O. A line's dipole needn't follow from the mean Born charges, since their principal values run from −3.57 to −2.02 for O.", "The remaining notes are on the crystal's structure and ground state.", "The crystal has moments on Cu, which has no U, and in our tests on such compounds the gap in r²SCAN+U was typically a third of HSE06's."]}, "run_times": {"this_property": ["r²SCAN+U finite-difference Γ-point phonons with their ground state (10 atoms, 6×6×6 k-mesh, spin-polarised): 1.8 min on 16 vCPUs (AMD EPYC).", "r²SCAN+U single point with Berry-phase polarisation (10 atoms, 7×7×7 k-mesh, spin-polarised): 19 s on 4 vCPUs (AMD EPYC).", "r²SCAN+U single point with Berry-phase polarisation, 10 runs (10 atoms, 7×7×7 k-mesh, spin-polarised): 23 to 30 s each on 16 vCPUs (AMD EPYC), summing to 4.4 min.", "HSE06 single point (10 atoms, 4×4×4 k-mesh, spin-polarised): 25 s on 16 vCPUs (AMD EPYC).", "HSE06 DFPT permittivity and Born charges with their ground state (10 atoms, 4×4×4 k-mesh, further k-points of its own for the field's response, spin-polarised): 9.3 min on 16 vCPUs (AMD EPYC).", "Together these used 4.3 vCPU-hours."]}}